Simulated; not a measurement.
{"formula": "Sc4GaCSb", "space_group": "Cmcm", "property": "plasma frequency and Fermi velocity", "method": {"name": "r²SCAN", "program": "The DFT code and BoltzTraP2 26.3.1", "known_error": "In our tests on 28 metals, its plasma frequencies missed the measured ones by 13% in the median and were mostly too high, most of all in the magnets Fe and FeSn, at 1.7 and 2.6 times the measured."}, "notes": ["BoltzTraP2 interpolated the bands from 910 irreducible k-points. The sums over the Fermi surface are at 300 K, without spin–orbit coupling. The plasma frequency is Drude's, unscreened. All electrons are taken to have one mean free path λ, which isn't calculated. Correlations that make electrons heavier are left out."], "caution": "Some of these results are doubtful; see the notes after them.", "values": {"plasma_frequency_eV": 1.08, "rms_fermi_velocity_1e5_m_per_s": 3.26, "resistivity_times_mean_free_path_1e-16_ohm_m2": 146, "lowest_plasma_frequency_eV": 0.82, "highest_plasma_frequency_eV": 1.45, "resistivity_times_mean_free_path_along_best_axis_1e-16_ohm_m2": 92.5, "resistivity_times_mean_free_path_along_worst_axis_1e-16_ohm_m2": 213}, "structure": {"cell": {"a": 6.224, "b": 14.592, "c": 6.228}, "sites": [["Sc", "4c", 0, 0.0873, 0.25], ["Sc", "4c", 0, 0.404, 0.25], ["Sc", "8d", 0.25, 0.25, 0], ["Ga", "4c", 0, 0.8867, 0.25], ["C", "4c", 0, 0.2485, 0.25], ["Sb", "4c", 0, 0.6057, 0.25]], "relaxed_in": "r²SCAN", "starting_structure": "a calculated one from the Alexandria database"}, "ground_state": {"method": "r²SCAN", "program": "dft", "energy_above_hull_meV_per_atom": 24, "magnetic_order": "none"}, "notes_on_the_results": {"notes": ["The plasma frequency is 1.45 eV along b, 0.87 along a and 0.82 along c, with a root mean square of 1.08. On their own k-mesh, these sums have 0.085 states per eV and atom at the Fermi level.", "The resistivity times λ is 92.5 × 10⁻¹⁶ Ω m² along b, 198 along a and 213 along c, with a harmonic mean of 146.", "In this method it has few carriers, whose number rests on a slight overlap of the bands, so these figures are only rough."]}, "run_times": {"this_property": ["r²SCAN single point with band energies, 7 runs (14 atoms, 160 k-points): from 11 s (bands at 62 k-points) to 45 s (bands at 910 k-points) on 16 vCPUs (AMD EPYC), summing to 2.9 min.", "BoltzTraP2, band interpolation and Boltzmann transport, 4 runs (14 atoms): from 4 s (7 bands, 62 irreducible k-points) to 8 s (8 bands, 910 irreducible k-points) on 4 vCPUs (AMD EPYC), summing to 20 s.", "Together these used 48 vCPU-minutes."]}}